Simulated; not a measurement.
{"formula": "LiBa3IrO6", "space_group": "C2/c", "property": "Bader charges", "method": {"name": "r²SCAN, with Bader's analysis of the density", "program": "our DFT code", "known_error": "In our tests on over 100 crystals, our DFT code's and VASP's mean charges of an element differed by 0.01 e in the median, and by about 0.3 e at most, in perchlorates, where our DFT code's match a calculation with all the electrons."}, "notes": ["Sites are numbered by element in the order of the structure's list, and are given only where an element's atoms differ by 0.05 e or more.", "A Bader charge is not an oxidation state: in a salt it's usually smaller, and in an alloy it also counts how the atoms share the space.", "Our own script averages the atoms' charges, and gives any maximum of the density on a bond between two like atoms of a non-metal or metalloid to those atoms.", "The values leave out spin–orbit coupling.", "The remaining notes are on the crystal's structure and ground state.", "The magnetic orders were compared without spin–orbit coupling, which is strong on Ir, and can change which is lowest.", "r²SCAN can choose the wrong magnetic order, or give one to a crystal that really has none."], "caution": "The crystal's structure or ground state is in some doubt; see the notes after the results.", "values": {"mean_charges_e": {"Li": 0.91, "Ba": 1.55, "Ir": 1.93, "O": -1.24}, "charges_of_unlike_sites_e": {"O1": -1.19, "O2": -1.27, "O3": -1.27}, "mean_basin_volumes_Å3": {"Li": 3.6, "Ba": 23.0, "Ir": 11.2, "O": 14.5}}, "structure": {"cell": {"a": 9.511, "b": 10.145, "c": 7.099, "beta": 93.5}, "sites": [["Li", "4e", 0, 0.7359, 0.25], ["Ba", "4e", 0, 0.3941, 0.25], ["Ba", "8f", 0.1834, 0.0721, 0.3971], ["Ir", "4c", 0.25, 0.25, 0], ["O", "8f", 0.0788, 0.1591, 0.0552], ["O", "8f", 0.1312, 0.4051, 0.9096], ["O", "8f", 0.2205, 0.1845, 0.7305]], "relaxed_in": "r²SCAN", "starting_structure": "a calculated one from the Open Quantum Materials Database"}, "ground_state": {"method": "r²SCAN", "program": "our DFT code", "energy_above_hull_meV_per_atom": 0, "magnetic_order": "antiferromagnetic", "kind_of_order_is_decided_in_this_method": false}, "notes_on_the_results": {"notes": ["The remaining notes are on the crystal's structure and ground state.", "The crystal's relaxation began in space group R-3c with 22 atoms in the primitive cell, and didn't keep that symmetry.", "Against the structure on which the magnetic orders were first compared, the lowest one's relaxation strains the crystal by up to 1.7% and shifts atoms by up to 0.14 Å.", "Without a U, the gap in r²SCAN of a compound with moments on an open d shell can be several times too narrow.", "By the formula's charges, its Ir has four 5d electrons, and in an octahedron spin–orbit coupling usually leaves such an ion with no moment (J = 0). So the real crystal may well have no moments on Ir, and no order of them. In our tests K₂OsBr₆ and Ba₂YIrO₆ kept their moments even with the coupling, though both are really non-magnetic (Warzanowski et al., doi:10.1103/PhysRevB.108.125120, 2023; and Hammerath et al., arXiv:1707.06027, 2017)."]}, "run_times": {"this_property": ["Our DFT code, r²SCAN single point with Bader charges (44 atoms, 64 k-points, spin-polarised): 1.9 min on 16 vCPUs (Intel Xeon)."]}}